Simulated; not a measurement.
{"formula": "Nb3Mo4", "space_group": "I4/mmm", "property": "relaxed structure and formation energy", "method": {"name": "r²SCAN", "program": "dft", "known_error": "On alloys and other crystals with few anions or none in our tests, it missed measured formation enthalpies by 0.05 eV per atom and volumes by 1.5% on average. Its competing phases and elements may have used any of our builds. Put on one zero, their energies agreed within 0.13 meV per atom in nine of ten, but about one magnetic run in fifty ended in another state."}, "notes": ["A learned potential took the relaxation's first steps, and DFT finished it. No distortion of lower symmetry was looked for, except any that an order of spins or orbitals brings, so the crystal may be unstable against one.", "The hull is built from a list of measured and predicted phases of these elements, in the same method. Most of those were relaxed by a learned potential and then loosely by DFT, which in a few left the potential's cell as it was.", "In our tests the cohesive energies of 22 transition metals missed by 0.4 eV per atom on average, and a compound carries its elements' errors in proportion.", "The states at the Fermi level are averaged over about 0.1 eV.", "A label such as Nb1 counts that element's sites, in the structure's order.", "The formation energy is relative to bcc Nb and bcc Mo."], "caution": "Some of these results are doubtful; see the notes after them.", "structure": {"cell": {"a": 3.206, "c": 22.523}, "sites": [["Nb", "2a", 0, 0, 0], ["Nb", "4e", 0, 0, 0.1427], ["Mo", "4e", 0, 0, 0.2834], ["Mo", "4e", 0, 0, 0.4279]], "relaxed_in": "r²SCAN", "before_relaxation": {"source": "a guess, made by putting other elements into another crystal's structure, and relaxing or resizing it with learned potentials", "space_group": "I4/mmm", "cell": {"a": 3.213, "c": 22.635}, "sites": [["Nb", "2a", 0, 0, 0], ["Nb", "4e", 0, 0, 0.1417], ["Mo", "4e", 0, 0, 0.2825], ["Mo", "4e", 0, 0, 0.4278]]}}, "values": {"formation_energy_eV_per_atom": -0.129, "energy_above_hull_meV_per_atom": 2, "cohesive_energy_eV_per_atom": 6.1, "band_gap_eV": 0.0, "states_at_fermi_level_per_eV_per_atom": 0.54, "unenhanced_sommerfeld_coefficient_mJ_per_K2_per_mol_of_atoms": 1.27, "density_g_per_cm3": 9.5, "volume_Å3_per_atom": 16.54, "magnetic_order": "none", "dimensions_of_bonding": 3, "is_polar": false, "nearest_neighbours_Å": {"Mo–Mo": 2.72, "Nb–Mo": 2.77}, "neighbours": {"Nb1": "8 Mo at 2.79 Å and 6 Nb at 3.21 Å", "Nb2": "9 Mo (4 at 2.77, 4 at 2.81 and 1 at 3.17 Å) and 5 Nb at 3.21 Å", "Mo1": "9 Mo (4 at 2.72, 4 at 3.21 and 1 at 3.25 Å) and 5 Nb (4 at 2.81 and 1 at 3.17 Å)", "Mo2": "8 Nb (4 at 2.77 and 4 at 2.79 Å) and 6 Mo (4 at 3.21 and 2 at 3.25 Å)"}, "lowest_mixture_of_other_formulas": [{"formula": "Nb4Mo5", "space_group": "P-3m1", "share_of_atoms": 0.643, "formation_energy_eV_per_atom": -0.133, "structure_is_by_analogy": true}, {"formula": "Nb2Mo3", "space_group": "I4/mmm", "share_of_atoms": 0.357, "formation_energy_eV_per_atom": -0.128, "structure_is_by_analogy": true}], "energy_above_that_mixture_meV_per_atom": 2}, "notes_on_the_results": {"notes": ["Learned potentials relaxed some other structures of this formula and put them higher, and DFT didn't calculate them, so one may still be lower. The nearest is in space group R-3, and is estimated to lie about 15 meV per atom higher.", "The relaxed crystal is itself among the listed phases, one built by analogy with a form of Ta₃Mo₄.", "No lower state came from starting with parallel or opposed spins."]}, "run_times": {"relaxation_and_ground_state": ["The learned potential PET-MAD, first guess at the structure, which DFT may not use (7 atoms): 8 s on 4 vCPUs (AMD EPYC).", "r²SCAN single point, 11 runs: from 7 s (7 atoms, 256 k-points, light settings) to 32 s (14 atoms, 128 k-points, spin-polarised, light settings) on 4 vCPUs (AMD EPYC), summing to 3.0 min.", "r²SCAN single point (14 atoms, 196 k-points, spin-polarised, light settings): 12 s on 16 vCPUs (AMD EPYC).", "r²SCAN relaxation (7 atoms, 324 k-points, 5 steps): 19 s on 4 vCPUs (AMD EPYC).", "r²SCAN relaxation (7 atoms, 1,125 k-points, 4 steps): 10 s on 16 vCPUs (AMD EPYC).", "r²SCAN single point with band energies (7 atoms, 400 k-points, bands at 198 k-points): 20 s on 4 vCPUs (AMD EPYC).", "Together these used 21 vCPU-minutes."]}}